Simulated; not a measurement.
{"formula": "ZnSnAs2", "space_group": "I-42d", "property": "relaxed structure and ground state", "method": {"name": "BLYP", "program": "dft", "in_general": "The crystal is relaxed with density functional theory in a plane-wave PAW code, using BLYP, a GGA functional, with spin. DFT starts from a learned potential's guess (PET-MAD or PET-OMat) where that lies near the starting structure, and from the starting structure too where the guess goes far. A few collinear magnetic orders are tried wherever a moment survives, and the relaxation keeps the starting symmetry unless such an order lowers it. All this is at 0 K, for perfectly ordered crystals, without zero-point energy, spin–orbit coupling, a Hubbard U or long-range dispersion forces."}, "values": {"volume_Å3_per_atom": 27.98, "density_g_per_cm3": 4.95, "formation_energy_eV_per_atom": -0.204, "band_gap_eV": 0.0, "magnetic_order": "none"}, "structure": {"cell": {"a": 6.065, "c": 12.17}, "sites": [["Zn", "4a", 0, 0, 0], ["Sn", "4b", 0, 0, 0.5], ["As", "8d", 0.2276, 0.25, 0.125]], "relaxed_in": "BLYP", "starting_structure": "a measured one from the Crystallography Open Database", "before_relaxation": {"space_group": "I-42d", "cell": {"a": 5.851, "c": 11.702}, "sites": [["Zn", "4a", 0, 0, 0], ["Sn", "4b", 0, 0, 0.5], ["As", "8d", 0.237, 0.25, 0.125]]}}, "measured": ["Measured at an unlisted temperature: a = 5.851 Å and c = 11.702 Å (Pfister, Acta Crystallographica 16, 153, 1963; COD 2310651). The relaxed volume is 11.8% larger. In the measured cell, the relaxed fractional coordinates put every atom within 0.06 Å of its measured place."], "notes_on_the_results": {"notes": ["Relaxed ZnSnAs₂: space group I-42d, 8 atoms in the primitive cell, 27.98 Å³ per atom, 4.95 g/cm³", "Neighbours: Zn has 4 As at 2.55 Å [ZnAs₄ tetrahedron]. Sn has 4 As at 2.71 Å [SnAs₄ tetrahedron]. As has 2 Zn at 2.55 Å and 2 Sn at 2.71 Å.", "Formation energy: −0.204 eV per atom, from hcp Zn (space group P6_3/mmc), grey Sn (space group Fd-3m) and grey As (space group R-3m).", "Magnetism: no moments survive from a start with parallel spins.", "Band gap (BLYP): none, or under 0.05 eV, as the valence and conduction bands touch or nearly do. They are at most 0.01 eV apart, and the search goes no further. The density of states at the Fermi level, averaged over about 0.1 eV, is under 0.02 per eV per atom."]}, "run_times": {"this_calculation": ["BLYP single point, 4 runs (8 atoms): from 6 s (147 k-points, light settings) to 15 s (147 k-points, spin-polarised, light settings) on 4 vCPUs (Intel Xeon), summing to 47 s.", "BLYP relaxation (8 atoms, 200 k-points, 6 steps): 59 s on 4 vCPUs (Intel Xeon).", "BLYP single point with band energies, 3 runs (8 atoms, 200 k-points): from 11 s (bands at 15 k-points) to 37 s (bands at 112 k-points) on 4 vCPUs (Intel Xeon), summing to 62 s.", "BLYP single point with band energies (8 atoms, 200 k-points, bands at 301 k-points): 29 s on 16 vCPUs (Intel Xeon).", "Together these used 19 vCPU-minutes."]}}